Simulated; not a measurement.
{"formula": "Ag3VO4", "space_group": "C2/c", "property": "orbital make-up of the electronic states", "method": {"name": "r²SCAN, with Löwdin's projections of the states", "program": "our DFT code", "known_error": "In our tests on 61 crystals, our DFT code and VASP agreed within 0.05 eV on a centre and 1 point on a share nine times in ten, but another choice of orbitals often changes a share by 10 to 60% of itself, and typically moves a centre by 0.1 eV, or by 0.3 for an early metal's d and 0.7 for a metal's p."}, "notes": ["Our DFT code projects the states on free atoms' orbitals, made orthogonal by Löwdin's method, and our own script averages over energy, so counts and shares are approximate.", "A shell's centre is the mean energy of the middle 80% of its filled states, over all its element's atoms, and its marks are the means around their 10% and 90% points. Its count includes its share of the bonds, so a formally empty shell has one too.", "What a shell has below the lowest energy that is counted, as in the 2s bands of N, O and F, is left out, so its count can be short.", "Energies are from the valence-band top, and states are counted down to −12 eV. A shell may have gaps between its marks, so its centre is a mean and needn't be a level. Weight in a distant band can pull a mark far out, and the centre too.", "The shares of the highest filled and the lowest empty state are means over any states that are degenerate with them. Those within 0.3 eV can differ, since a flatter band nearby can outweigh that state.", "The remaining notes are on the crystal's structure and ground state.", "r²SCAN puts Cu's and Ag's filled d levels too high, so such a compound's gap is typically 0.8 to 1.5 eV too narrow, and can close."], "caution": "Some of these results are doubtful; see the notes after them.", "structure": {"cell": {"a": 10.086, "b": 4.984, "c": 10.205, "beta": 115.68}, "sites": [["Ag", "4a", 0, 0, 0], ["Ag", "8f", 0.2377, 0.4527, 0.0944], ["V", "4e", 0, 0.5347, 0.25], ["O", "8f", 0.0928, 0.3318, 0.3981], ["O", "8f", 0.1209, 0.2665, 0.7132]], "relaxed_in": "r²SCAN", "starting_structure": "a measured one from the Crystallography Open Database"}, "values": {"filled_shells": {"Ag 4d": {"electrons_per_atom": 9.8, "centre_eV": -2.87, "lower_mark_eV": -4.8, "upper_mark_eV": -1.3}, "V 3d": {"electrons_per_atom": 3.0, "centre_eV": -4.55, "lower_mark_eV": -5.9, "upper_mark_eV": -1.7}, "O 2p": {"electrons_per_atom": 4.9, "centre_eV": -4.05, "lower_mark_eV": -5.7, "upper_mark_eV": -1.3}}, "shares_within_0.3_eV_of_the_valence_band_top_percent": {"Ag 4d": 49, "O 2p": 44, "V 3d": 2, "the rest": 5}, "shares_within_0.3_eV_of_the_conduction_band_bottom_percent": {"Ag 4d": 16, "O 2p": 12, "V 3d": 9, "the rest": 64}, "shares_of_the_highest_filled_state_percent": {"Ag 4d": 48, "O 2p": 47, "the rest": 4}, "shares_of_the_lowest_empty_state_percent": {"Ag 4d": 19, "O 2p": 14, "V 3d": 5, "the rest": 62}}, "ground_state": {"method": "r²SCAN", "program": "our DFT code", "energy_above_hull_meV_per_atom": 0, "magnetic_order": "none"}, "notes_on_the_results": {"notes": ["The rest of the states lies in shells that aren't named, such as most elements' outer s, or in no orbital, as between the atoms. At the conduction-band bottom it is so large that the named shells are a poor description. Most metals' empty p shells aren't projected on, so their neighbours' counts and shares take in part of that weight."]}, "run_times": {"this_property": ["Our DFT code, r²SCAN single point with density of states (16 atoms, 6×6×6 k-mesh, 13×13×13 k-mesh for the density of states): 54 s on 16 vCPUs (AMD EPYC)."]}}